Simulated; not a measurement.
{"formula": "CaTiTeO6", "space_group": "P312", "property": "point defect", "of": {"defect": "Ti on Te's site"}, "method": {"name": "DD-RSH-CAM supercell at one k-point, with the atoms held where r²SCAN left them after a search in PBEsol, and corrected for its size", "program": "Our DFT code for the hybrid's energies, with VASP 6.6.1 for the search and the defect's orbitals, our DFT code for the band gap and the permittivities, and pydefect 0.10.1 for the correction", "known_error": "This sort of defect wasn't checked systematically, but donors' levels deeper than 0.1 eV were 0.4 eV from measured ones on average, and anion vacancies' 0.2 eV. Those checks against measurement, and any on this hybrid's levels in the notes, took its energies from VASP, and weren't repeated with our DFT code's, which are used here."}, "notes": ["Charges from +2 to −2 were calculated, in a supercell of 72 atoms whose images lie 10.0 Å apart. There, at one mean-value k-point, away from Γ, VASP relaxed 14 defect structures with PBEsol, and then, with r²SCAN, the best at each charge that the defect held. A relaxation stops, often at its first step in the second functional, once it is predicted to gain under 4 meV more in the first or 8 meV in the second, and that gain is counted. One that runs out of steps may have up to 50 meV left. The size correction (after Kumagai and Oba) uses a static permittivity of 9.3 to 15.8 by axis.", "Where Ti has a partly filled d or f shell, its levels are less sure, since its structures and spins come from semilocal functionals, and a hybrid too can misplace such a shell.", "This Ti has no valence electron left to give once the defect's charge is −2, so at 0 the further holes are on the host's atoms. Only the nearest neighbours are listed, so longer bonds may be left out.", "The remaining notes are on the crystal's structure and ground state.", "In a wide-gap oxide of Ti, V, Nb, Ta, Mo or W, the gap in r²SCAN is typically 0 to 15% below the measured edge of absorption, by our tests."], "caution": "Some of these results are doubtful; see the notes after them.", "structure": {"cell": {"a": 5.16, "c": 5.007}, "sites": [["Ca", "1a", 0, 0, 0], ["Ti", "1d", "1/3", "2/3", 0.5], ["Te", "1f", "2/3", "1/3", 0.5], ["O", "6l", 0.3758, 0.0061, 0.7131]], "relaxed_in": "r²SCAN", "starting_structure": "a calculated one, made by putting other elements into a structure from the Materials Project or the Crystallography Open Database and relaxing it with the learned potential PET-OMat"}, "values": {"host_band_gap_eV": 6.01, "stable_charges": null, "transition_levels": [{"charges": "+1/0", "above_valence_band_eV": null, "below_conduction_band_eV": null}, {"charges": "0/-2", "above_valence_band_eV": 3.0, "below_conduction_band_eV": 3.01}]}, "ground_state": {"method": "r²SCAN", "program": "our DFT code", "energy_above_hull_meV_per_atom": 0, "magnetic_order": "none"}, "notes_on_the_results": {"notes": ["VASP then ran DD-RSH-CAM on four of the defect's structures and on the perfect cell, with the atoms held. Those are the states that were stable in r²SCAN or might become so, with any other spin that lay lowest in PBEsol but that neither of the two could hold, and the hybrid hasn't tested any other charge. The valence-band top is the perfect cell's highest level, moved by r²SCAN's step from its k-point to the true top, and the gap of 6.0 eV is DD-RSH-CAM's by our DFT code. These values leave out spin–orbit coupling, which hardly changes the ground state's gap. DD-RSH-CAM's share of exact exchange falls from 100% at short range to 26% at long range, which is the inverse of the crystal's electronic permittivity, and is half way between at 0.3 Å. Where a band edge is made of d levels whose shell isn't full, DD-RSH-CAM's gap can be far too wide: by 1 to 3 eV in the monoxides from MnO to NiO (Liu et al., 2020, J. Phys.: Condens. Matter 32, 015502). In our tests it is 0.7 eV too wide in TiO₂, whose shell is empty, and in LiCoO₂, whose cobalt has no moment, it is 6.5 eV where HSE06 gives 4.2. Our DFT code then ran each of VASP's DD-RSH-CAM supercells again, with its own PAW files, starting from VASP's spins, and sought no other spin. The hybrid's energies and forces, the potentials for its size corrections and the perfect cell's levels are all our DFT code's. VASP's runs give only the shapes and heights of the defect's orbitals, which decide whether a state counts, and the atoms' shares of the spin.", "The study in r²SCAN has these doubts. At a charge of +1, but for the move of the valence-band top to HSE06's, holes are bound hardly more deeply than in the perfect crystal, if at all, and may lie on the host. So that charge isn't counted. By this method a hole also traps itself in the perfect crystal, by 0.71 eV, so no more than the rest of its depth binds it to the defect. Whether a charge more positive than 0 is stable isn't known, since that turns on an energy that this method can't give. The hybrid ran only on its structures, so a level beside a charge of +1 isn't settled here either.", "As the Fermi level rises through the gap, the defect's charge seems to go from +1 to 0, then −2. (+1/0) isn't settled, and came out 1.89 eV above the valence-band top and 4.11 eV below the conduction-band bottom. (0/−2) lies 3.00 eV above the valence-band top and 3.01 eV below the conduction-band bottom. It takes more than one electron at once (negative U), and there the charge −1 lies 0.27 eV higher.", "Counting from the valence-band top, the study from r²SCAN's energies, in HSE06's gap of 4.3 eV, has (+1/0) at 0.99 eV; (0/−1) unsettled at 1.22 eV; (−1/−2) at 1.93 eV. That puts (+1/0) 3.30 eV and (−1/−2) 2.36 eV below HSE06's conduction-band bottom. That study's energy at a charge of −1 isn't plain r²SCAN's, whose self-interaction tends to spread a carrier. The trapped hole's energy is taken from its orbital, as calculated in the same structure without that carrier. Not all of that study's levels are settled. That study's figures are by VASP.", "At a charge of −2, it has 6 O at 1.97 Å, where Te had 6 O at 1.93 Å. At a charge of 0, it has 6 O at 1.84 to 2.03 Å, where Te had 6 O at 1.93 Å, and lies 0.4 Å off the site, and two O have formed a bond of 1.52 Å. At a charge of +1, with one unpaired electron and 91% of the atoms' spin on two O, it has 6 O at 1.81 to 2.11 Å, where Te had 6 O at 1.93 Å, and lies 0.5 Å off the site, and two O have formed a bond of 1.41 Å.", "At a charge of +1, DD-RSH-CAM leaves a force of 3.0 eV/Å, net of any in the perfect cell, on an atom, so that state might gain up to some tenths of an eV by relaxing. With self-interaction taken out, the study in r²SCAN traps a hole 1.93 eV from the valence-band top, at a charge of −1. Methods can differ by half an eV or more on such a carrier, even on one structure."]}, "run_times": {"this_property": ["Our DFT code, r²SCAN DFPT permittivity and Born charges with their ground state (9 atoms, 96 k-points, further k-points of its own for the field's response): 14 s on 4 vCPUs (AMD EPYC).", "Our DFT code, RPA@r²SCAN dielectric matrix at one q-point with its ground state (9 atoms, 2×2×2 k-mesh, 1,036 empty bands, 150 eV screening cutoff): 10 s on 16 vCPUs (AMD EPYC).", "Our DFT code, DD-RSH-CAM single point (9 atoms, 4×4×4 k-mesh): 18 s on 16 vCPUs (AMD EPYC).", "Our DFT code, DD-RSH-CAM's screened stand-in single point with band energies (9 atoms, 4×4×4 k-mesh, bands at 2 k-points): 27 s on 16 vCPUs (AMD EPYC).", "Our DFT code, r²SCAN single point (9 atoms, 96 k-points): 6 s on 4 vCPUs (AMD EPYC).", "Our DFT code, HSE06 single point with band energies (9 atoms, 4×4×4 k-mesh, bands at 2 k-points): 20 s on 16 vCPUs (AMD EPYC).", "Our DFT code, r²SCAN single point with band energies (9 atoms, 6×6×6 k-mesh, bands at 4 k-points): 8 s on 4 vCPUs (AMD EPYC).", "Our DFT code, r²SCAN DFPT Γ-point phonons, permittivity and Born charges with their ground state (9 atoms, 96 k-points, further k-points of its own for the field's response): 18 s on 16 vCPUs (AMD EPYC).", "pydefect, finite-size charge corrections, 27 runs: 2 to 3 s each on 4 vCPUs, summing to 66 s.", "Our DFT code, DD-RSH-CAM single point of a supercell, 5 runs (72 atoms, 1 k-point): from 4.3 min to 17 min (spin-polarised) on 4 vCPUs (Intel Xeon), summing to 44 min.", "Its runs, timed or not, include those on the perfect crystal, and the semilocal search for the defect's structures."]}}